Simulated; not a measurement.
{"formula": "Hf4Ti2Al3N3", "space_group": "C2/c", "property": "relaxed structure and formation energy", "method": {"name": "r²SCAN", "program": "dft", "known_error": "On compounds other than oxides and halides in our tests, it missed measured formation enthalpies by 0.06 eV per atom and volumes by 1.6% on average. Its competing phases and elements may have used any of our builds. Put on one zero, their energies agreed within 0.13 meV per atom in nine of ten, but about one magnetic run in fifty ended in another state."}, "notes": ["A learned potential took the relaxation's first steps, and DFT finished it. No distortion of lower symmetry was looked for, except any that an order of spins or orbitals brings, so the crystal may be unstable against one.", "The values with spin–orbit coupling rest on a further run, with no atom moved. All the others leave it out.", "The hull is built from a list of measured and predicted phases of these elements, in the same method. Most of those were relaxed by a learned potential and then loosely by DFT, which in a few left the potential's cell as it was.", "In our tests the cohesive energies of 22 transition metals missed by 0.4 eV per atom on average, and a compound carries its elements' errors in proportion.", "The states at the Fermi level are averaged over about 0.1 eV.", "A label such as Hf1 counts that element's sites, in the structure's order.", "The formation energy is relative to hcp Hf, ω-Ti (lower in r²SCAN than its usual form), fcc Al and N₂ molecules.", "Our list of phases has no other structure of this formula, so none was compared."], "structure": {"cell": {"a": 9.362, "b": 5.406, "c": 14.34, "beta": 102.56}, "sites": [["Hf", "8f", 0.114, 0.0832, 0.0918], ["Hf", "8f", 0.2193, 0.0833, 0.4081], ["Ti", "8f", 0.0559, 0.4168, 0.9177], ["Al", "4e", 0, 0.8884, 0.25], ["Al", "8f", 0.1526, 0.4306, 0.2498], ["N", "4c", 0.25, 0.25, 0], ["N", "8f", 0.0825, 0.2524, 0.5]], "relaxed_in": "r²SCAN", "before_relaxation": {"source": "a calculated one from the Open Quantum Materials Database", "space_group": "C2/c", "cell": {"a": 9.386, "b": 5.423, "c": 14.312, "beta": 102.66}, "sites": [["Hf", "8f", 0.1139, 0.0834, 0.0916], ["Hf", "8f", 0.2196, 0.0828, 0.4084], ["Ti", "8f", 0.0553, 0.4174, 0.9174], ["Al", "4e", 0, 0.8862, 0.25], ["Al", "8f", 0.1522, 0.4301, 0.25], ["N", "4c", 0.25, 0.25, 0], ["N", "8f", 0.0831, 0.2506, 0.5]]}}, "values": {"formation_energy_eV_per_atom": -1.199, "energy_above_hull_meV_per_atom": 34, "cohesive_energy_eV_per_atom": 6.2, "band_gap_eV": 0.0, "states_at_fermi_level_per_eV_per_atom": 0.37, "unenhanced_sommerfeld_coefficient_mJ_per_K2_per_mol_of_atoms": 0.86, "density_g_per_cm3": 8.75, "volume_Å3_per_atom": 14.76, "magnetic_order": "none", "formation_energy_with_spin_orbit_eV_per_atom": -1.199, "band_gap_with_spin_orbit_eV": 0.0, "states_at_fermi_level_with_spin_orbit_per_eV_per_atom": 0.37, "dimensions_of_bonding": 3, "is_polar": false, "nearest_neighbours_Å": {"Ti–N": 2.13, "Hf–N": 2.21, "Al–Al": 2.86}, "neighbours": {"Hf1 and Hf2": "3 N at 2.21 to 2.22 Å, 3 Al at 2.90 to 2.91 Å, 4 Ti at 3.03 to 3.12 Å and 5 Hf at 3.12 to 3.14 Å", "Ti": "3 N (2 at 2.13 and 1 at 2.14 Å), 3 Al at 2.87 Å, 1 Ti at 2.92 Å and 8 Hf (2 at 3.03 and 6 at 3.12 Å)", "Al1 and Al2": "6 Al (2 at 2.86 and 4 at 3.26 Å), 2 Ti at 2.87 Å and 4 Hf at 2.90 to 2.91 Å [anticuboctahedron]", "N1": "2 Ti at 2.14 Å and 4 Hf at 2.21 Å [NTi₂Hf₄ octahedron]", "N2": "2 Ti at 2.13 Å and 4 Hf (2 at 2.21 and 2 at 2.22 Å) [NTi₂Hf₄ octahedron]"}, "lowest_mixture_of_other_formulas": [{"formula": "Ti2AlN", "space_group": "P6_3/mmc", "share_of_atoms": 0.333, "formation_energy_eV_per_atom": -1.288, "structure_is_from": "the Materials Project"}, {"formula": "Hf3AlN", "space_group": "Cmcm", "share_of_atoms": 0.278, "formation_energy_eV_per_atom": -1.051, "structure_is_from": "the Materials Project"}, {"formula": "HfN", "space_group": "P6_3/mmc", "share_of_atoms": 0.222, "formation_energy_eV_per_atom": -1.918, "structure_is_from": "OQMD"}, {"formula": "HfAl2", "space_group": "P6_3/mmc", "share_of_atoms": 0.167, "formation_energy_eV_per_atom": -0.512, "structure_is_from": "the Materials Project"}], "energy_above_that_mixture_meV_per_atom": 34}, "notes_on_the_results": {"notes": ["Through its 3 N, each Hf shares edges with 2 Hf and 1 Ti, and corners with 5 Hf (Hf–N–Hf 89 to 180°) and 4 Ti. Through its 3 N, Ti shares edges with 2 Hf and 1 Ti, and corners with 8 Hf and 1 Ti (Ti–N–Ti 180°). That count leaves out Al.", "The HfN in the mixture lies 39 meV per atom below a measured form, which is in space group Fm-3m (COD 1539063).", "No lower state came from starting with parallel or opposed spins."]}, "run_times": {"relaxation_and_ground_state": ["The learned potential PET-MAD, first guess at the structure, which DFT may not use (24 atoms): 16 s on 4 vCPUs (AMD EPYC).", "r²SCAN single point, 11 runs: from 6 s (24 atoms, 96 k-points, light settings) to 42 s (48 atoms, 48 k-points, spin-polarised, light settings) on 16 vCPUs, summing to 3.7 min.", "r²SCAN relaxation, 2 runs (24 atoms): 28 s (120 k-points, 5 steps) and 32 s (243 k-points, 4 steps) on 16 vCPUs.", "r²SCAN single point with band energies (24 atoms, 144 k-points, bands at 164 k-points): 28 s on 16 vCPUs (AMD EPYC).", "r²SCAN single point with density of states (24 atoms, 54 k-points, 432-point k-mesh for the density of states): 18 s on 16 vCPUs (AMD EPYC).", "r²SCAN+SOC single point with density of states (24 atoms, 54 k-points, 432-point k-mesh for the density of states): 64 s on 16 vCPUs (AMD EPYC).", "Together these used 1.8 vCPU-hours."]}}